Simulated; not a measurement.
{"formula": "InB3O6", "space_group": "C2", "property": "elastic stiffness", "method": {"name": "r²SCAN, from the stresses under strains of about 1% with the atoms relaxed, at 0 K", "program": "dft", "known_error": "In our tests of r²SCAN on semiconductors and insulators without moments, the bulk modulus was typically 6% from the measured one (167 crystals), and the shear modulus 4%, mostly too high (57)."}, "notes": ["The constants are the independent ones, in Voigt's notation, with x along a and y in the plane of a and b.", "The first three moduli are a polycrystal's, as Hill's means of Reuss's and Voigt's bounds, and they give the sound speeds and the Debye temperature. The hydrostatic bulk modulus is a single crystal's, in the limit of zero pressure. The minimum conductivity is Cahill's estimate of what vibrations alone would carry in the same solid fully disordered, at high temperature, and isn't the crystal's.", "An elastically stable crystal can still have unstable vibrations.", "The remaining notes are on the crystal's structure and ground state.", "The gap in r²SCAN is typically 20 to 30% too narrow, by our tests."], "caution": "Some of these results are doubtful; see the notes after them.", "values": {"bulk_modulus_GPa": 93.2, "shear_modulus_GPa": 21.8, "young_modulus_GPa": 60.6, "poisson_ratio": 0.39, "elastically_stable": true, "elastic_constants_GPa": {"C11": 124, "C12": 99.7, "C13": 85.1, "C22": 99.3, "C23": 73.2, "C33": 245, "C44": 6.8, "C55": 12.9, "C66": 74.5, "C15": -13.4, "C25": -13.5, "C35": -25.1, "C46": -4.1}, "density_g_per_cm3": 3.37, "hydrostatic_bulk_modulus_GPa": 77.0, "bulk_modulus_bounds_GPa": [77.0, 109], "shear_modulus_bounds_GPa": [10.7, 32.8], "universal_anisotropy_index": 11, "bulk_over_shear_modulus": 4.28, "young_moduli_along_x_y_z_GPa": [23.3, 18.6, 164], "linear_compressibilities_along_x_y_z_per_TPa": [-1.6, 11.8, 2.75], "longitudinal_sound_speed_km_per_s": 6.03, "transverse_sound_speed_km_per_s": 2.54, "mean_sound_speed_km_per_s": 2.88, "debye_temperature_K": 374, "minimum_lattice_thermal_conductivity_W_per_m_K": 1.2}, "structure": {"cell": {"a": 6.169, "b": 5.973, "c": 6.522, "beta": 93.1}, "sites": [["In", "2a", 0, 0, 0], ["B", "2b", 0, 0.9042, 0.5], ["B", "4c", 0.2184, 0.2054, 0.7054], ["O", "4c", 0.0514, 0.0472, 0.6829], ["O", "4c", 0.1851, 0.7701, 0.4622], ["O", "4c", 0.2475, 0.7648, 0.0918]], "relaxed_in": "r²SCAN", "starting_structure": "a calculated one, made by putting other elements into a structure from the Materials Project or the Crystallography Open Database and relaxing it with the learned potential PET-OMat"}, "ground_state": {"method": "r²SCAN", "program": "dft", "energy_above_hull_meV_per_atom": 43, "magnetic_order": "none"}, "notes_on_the_results": {"notes": ["The crystal is so anisotropic that its polycrystal's moduli are only a rough guide."]}, "run_times": {"this_property": ["r²SCAN relaxation in a fixed cell for the elastic constants, 6 runs (10 atoms, 150 k-points): from 6 s (2 steps) to 42 s (6 steps) on 4 vCPUs, summing to 2.8 min.", "r²SCAN relaxation in a fixed cell for the elastic constants, 3 runs (10 atoms, 150 k-points): from 6 s (5 steps) to 7 s (6 steps) on 16 vCPUs (AMD EPYC), summing to 20 s.", "Together these used 17 vCPU-minutes."]}}